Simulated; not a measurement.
{"formula": "CsRb2Sb2Cl9", "space_group": "P-3m1", "property": "band gap", "method": {"name": "HSE06, without phonons or spin–orbit coupling, but for the values that name the coupling", "program": "dft", "known_error": "In our tests on 31 oxides and halides of Zn, Cd, Ga, In, Ge, Sn or Sb, HSE06's gap was nearly always narrower than the measured one, by 0.55 eV on average."}, "notes": ["HSE06's band edges were sought on its k-mesh, at points where the ground state's bands lie at or near their edges, and where its own levels pointed to a narrower gap. So a place that symmetry doesn't fix is usually taken from those bands, and is only rough.", "The change that spin–orbit coupling makes to the gap is from HSE06 made self-consistent with it.", "Coordinates of k are in the reciprocal axes of the conventional cell."], "values": {"band_gap_eV": 2.81, "gap_type": "indirect", "valence_top_at": "Γ", "conduction_bottom_at": "near k = (0, 0.17, 0.42)", "least_direct_gap_eV": 2.93, "least_direct_gap_at": "Γ", "band_gap_with_spin_orbit_eV": 2.55, "least_direct_gap_with_spin_orbit_eV": 2.74}, "structure": {"cell": {"a": 7.435, "c": 9.109}, "sites": [["Cs", "1a", 0, 0, 0], ["Rb", "2d", "1/3", "2/3", 0.3341], ["Sb", "2d", "1/3", "2/3", 0.8064], ["Cl", "3e", 0.5, 0, 0], ["Cl", "6i", 0.1707, 0.8293, 0.6557]], "relaxed_in": "r²SCAN+rVV10", "starting_structure": "a calculated one, made by putting other elements into a structure from the Materials Project or the Crystallography Open Database and relaxing it with the learned potential PET-OMat"}, "ground_state": {"method": "r²SCAN+rVV10", "program": "dft", "energy_above_hull_meV_per_atom": 7, "band_gap_eV": 2.36, "band_gap_with_spin_orbit_eV": 2.11, "magnetic_order": "none"}, "run_times": {"this_property": ["HSE06 single point with band energies, 2 runs (14 atoms, 18 k-points): 9 s (bands at 1 k-point) and 37 s (bands at 3 k-points) on 16 vCPUs.", "HSE06+SOC single point with band energies (14 atoms, 18 k-points, bands at 1 k-point): 37 s on 32 vCPUs (AMD EPYC).", "Together these used 32 vCPU-minutes."]}}